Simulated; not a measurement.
{"formula": "LaScCu2Si2", "space_group": "P-3m1", "property": "electric field gradients and quadrupole couplings", "method": {"name": "r²SCAN", "program": "dft", "known_error": "In our tests on 74 crystals, 83 quadrupole couplings of various elements lay typically 10% from the measured ones, and within 25% four times in five, though small ones can be far off."}, "notes": ["The gradients are for atoms at rest. Vzz is the tensor's principal value of largest size. A coupling is the size of eQVzz/h, for the isotope's tabulated quadrupole moment Q (Stone, IAEA, INDC(NDS)-0833, 2021)."], "caution": "Some of these results are doubtful; see the notes after them.", "structure": {"cell": {"a": 4.153, "c": 7.378}, "sites": [["La", "1a", 0, 0, 0], ["Sc", "1b", 0, 0, 0.5], ["Cu", "2d", "1/3", "2/3", 0.3136], ["Si", "2d", "1/3", "2/3", 0.7158]], "relaxed_in": "r²SCAN", "starting_structure": "a calculated one from the Alexandria database"}, "values": {"sites": {"La": {"Vzz_1e21_V_per_m2": -5.42, "asymmetry": 0.0, "isotope": "139La", "quadrupole_coupling_size_MHz": 27.0, "highest_NQR_line_MHz": 5.78}, "Sc": {"Vzz_1e21_V_per_m2": -0.09, "asymmetry": 0.0, "isotope": "45Sc", "quadrupole_coupling_size_MHz": 0.471, "highest_NQR_line_MHz": 0.101}, "Cu": {"Vzz_1e21_V_per_m2": 4.73, "asymmetry": 0.0, "Vzz_axis": "along c", "isotope": "63Cu", "quadrupole_coupling_size_MHz": 25.2, "highest_NQR_line_MHz": 12.6}, "Si": {"Vzz_1e21_V_per_m2": 1.13, "asymmetry": 0.0}}}, "ground_state": {"method": "r²SCAN", "program": "dft", "energy_above_hull_meV_per_atom": 0, "magnetic_order": "none"}, "notes_on_the_results": {"notes": ["By Löwdin's projections, Cu's d orbitals hold 9.68 electrons, and dxy + dx²−y² − (dxz + dyz)/2 − dz² is −0.06, with z along the axis of Vzz. These counts move charge from anions to cations, so they compare only between sites with like neighbours, and to about 0.03 electron. A positive imbalance makes Vzz more positive, but uneven p orbitals, which aren't counted, often outweigh it.", "At La, Sc and Si, a coarser mesh of k-points may change the gradient by up to a quarter, or by 0.04 × 10²¹ V/m² where it is small."]}, "run_times": {"this_property": ["r²SCAN single point with electric field gradients (6 atoms, 4,400 k-points): 17 s on 16 vCPUs (AMD EPYC).", "r²SCAN single point with electric field gradients (6 atoms, 2,025 k-points): 28 s on 4 vCPUs (AMD EPYC).", "r²SCAN single point (6 atoms, 972 k-points): 19 s on 4 vCPUs (AMD EPYC).", "Together these used 7.7 vCPU-minutes."]}}